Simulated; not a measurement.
{"formula": "Mg4Sb2O9", "space_group": "P-3c1", "property": "point defect", "of": {"defect": "interstitial Sb"}, "method": {"name": "DD-RSH-CAM supercell at one k-point, with the atoms held where r²SCAN left them after a search in PBEsol, and corrected for its size", "program": "VASP 6.6.1, with our DFT code for the band gap and the permittivities, and pydefect 0.10.1 for the correction"}, "notes": ["Charges from +5 to +1 were calculated, in a supercell of 120 atoms whose images lie 10.3 Å apart. There, at one mean-value k-point, away from Γ, VASP relaxed 19 defect structures with PBEsol, and then, with r²SCAN, the best at each charge that the defect held. A relaxation stops, often at its first step in the second functional, once it is predicted to gain under 4 meV more in the first or 8 meV in the second, and that gain is counted. One that runs out of steps may have up to 50 meV left. The size correction (after Kumagai and Oba) uses a static permittivity of 8.3 to 11.1 by axis.", "In our tests on nine oxides of Zn, Cd or main-group metals, DD-RSH-CAM's gap was always wider than the measured one, by 0.7 eV on average. So this gap may be too wide, and levels may lie nearer one edge or both than is given.", "The remaining notes are on the crystal's structure and ground state.", "The gap in r²SCAN is typically 20 to 30% too narrow, by our tests."], "caution": "Some of these results are doubtful; see the notes after them.", "structure": {"cell": {"a": 5.169, "c": 13.962}, "sites": [["Mg", "4d", "1/3", "2/3", 0.0175], ["Mg", "4d", "1/3", "2/3", 0.3131], ["Sb", "4c", 0, 0, 0.1441], ["O", "6f", 0.2864, 0, 0.25], ["O", "12g", 0.0288, 0.3525, 0.9144]], "relaxed_in": "r²SCAN", "starting_structure": "a calculated one from the Alexandria database"}, "values": {"host_band_gap_eV": 6.66, "stable_charges": null, "transition_levels": [{"charges": "+5/+3", "above_valence_band_eV": 3.27, "below_conduction_band_eV": 3.39}, {"charges": "+3/+1", "above_valence_band_eV": 4.89, "below_conduction_band_eV": 1.77}, {"charges": "+1/0", "above_valence_band_eV": null, "below_conduction_band_eV": null}]}, "ground_state": {"method": "r²SCAN", "program": "our DFT code", "energy_above_hull_meV_per_atom": 0, "magnetic_order": "none"}, "notes_on_the_results": {"notes": ["VASP then ran DD-RSH-CAM on five of the defect's structures and on the perfect cell, with the atoms held. Those are the states that were stable in r²SCAN or might become so, and the hybrid hasn't tested any other charge. The valence-band top is the perfect cell's highest level, moved by r²SCAN's step from its k-point to the true top, and the gap of 6.7 eV is DD-RSH-CAM's by our DFT code. These values leave out spin–orbit coupling, which hardly changes the ground state's gap. DD-RSH-CAM's share of exact exchange falls from 100% at short range to 30% at long range, which is the inverse of the crystal's electronic permittivity, and is half way between at 0.3 Å.", "The study in r²SCAN has these doubts. No charge more negative than +1 was calculated. The defect may rearrange again to take more carriers, so which of those are stable isn't known. The hybrid ran only on its structures, so a level beside a charge of 0 isn't settled here either.", "As the Fermi level rises through the gap, the defect's charge seems to go from +5 to +3, then +1, then 0. (+5/+3) lies 3.27 eV above the valence-band top and 3.39 eV below the conduction-band bottom. It takes more than one electron at once (negative U), and there the charge +4 lies 0.31 eV higher. (+3/+1) lies 4.89 eV above the valence-band top and 1.77 eV below the conduction-band bottom. It takes more than one electron at once (negative U), and there the charge +2 lies 0.24 eV higher. (+1/0) is shallow: no supercell had that charge, and a hydrogen-like model with a calculated band mass of 0.38 free-electron masses binds it by roughly 0.061 eV. No negative state was found to be stable in the gap.", "Counting from the valence-band top, the study from r²SCAN's energies, in HSE06's gap of 4.8 eV, has (+5/+3) at 1.81 eV; (+3/+1) at 3.51 eV; (+1/0) shallow, about 0.061 eV from the conduction-band bottom by a hydrogen-like model. That puts (+5/+3) 3.01 eV and (+3/+1) 1.31 eV below HSE06's conduction-band bottom. Not all of that study's levels are settled.", "At a charge of +3, it has 6 O at 2.12 to 2.41 Å, and one Mg atom has moved 3.0 Å away from it. At a charge of +1, it has 4 O at 1.97 to 2.28 Å, and one Mg atom has moved 3.0 Å away from it. At a charge of +5, it has 6 O at 1.95 to 2.08 Å, and one Mg atom has moved 3.1 Å away from it.", "At a charge of +1, DD-RSH-CAM leaves a force of 1.6 eV/Å, net of any in the perfect cell, on an atom, so that state might gain up to some tenths of an eV by relaxing.", "No run was made at a charge of 0, so a deeper state there isn't ruled out. No run was made at a negative charge, since the search stops where PBEsol shows no level of the defect's own for more electrons, so such a state isn't ruled out. At a charge of +5 the correction for the cell's size is 6.1 eV. It takes the charge as a point, and hasn't been tested here at so high a charge, so what rests on that state is less sure than usual. No search was made for a distortion that traps its electron on the host's atoms, and one so light is taken to stay free.", "Only its likeliest places were calculated, so a lower one may have been missed. At a charge of +3, +1 and +5 it has pushed one Mg so far that it may have taken that atom's site, and left that atom as the interstitial. The two may then cost less apart. Only the nearest neighbours are listed, so longer bonds may be left out."], "on_the_method": {"known_error": "This sort of defect wasn't checked systematically, but donors' levels deeper than 0.1 eV were 0.4 eV from measured ones on average, and anion vacancies' 0.2 eV."}}, "run_times": {"this_property": ["Our DFT code, r²SCAN DFPT permittivity and Born charges with their ground state (30 atoms, 36 k-points, further k-points of its own for the field's response): 43 s on 16 vCPUs (AMD EPYC).", "Our DFT code, RPA@r²SCAN dielectric matrix at one q-point with its ground state (30 atoms, 4 k-points, 1,348 empty bands, 150 eV screening cutoff): 46 s on 16 vCPUs (Intel Xeon).", "Our DFT code, DD-RSH-CAM single point (30 atoms, 36 k-points): 73 s on 16 vCPUs (Intel Xeon).", "Our DFT code, HSE06 single point (30 atoms, 36 k-points): 46 s on 16 vCPUs (AMD EPYC).", "Our DFT code, r²SCAN single point with band energies (30 atoms, 72 k-points, bands at 4 k-points): 16 s on 4 vCPUs (AMD EPYC).", "Our DFT code, r²SCAN DFPT Γ-point phonons, permittivity and Born charges with their ground state (30 atoms, 36 k-points, further k-points of its own for the field's response): 64 s on 16 vCPUs (AMD EPYC).", "pydefect, finite-size charge corrections, 29 runs: 2 to 5 s each on 4 vCPUs, summing to 78 s.", "Its runs, timed or not, include those on the perfect crystal, and the semilocal search for the defect's structures."]}}